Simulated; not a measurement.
{"formula": "YTiFe4", "space_group": "F-43m", "property": "plasma frequency and Fermi velocity", "method": {"name": "r²SCAN", "program": "The DFT code and BoltzTraP2 26.3.1", "known_error": "In our tests on 28 metals, its plasma frequencies missed the measured ones by 13% in the median and were mostly too high, most of all in the magnets Fe and FeSn, at 1.7 and 2.6 times the measured."}, "notes": ["BoltzTraP2 interpolated the bands from 84 irreducible k-points. The sums over the Fermi surface are at 300 K, without spin–orbit coupling. The plasma frequency is Drude's, unscreened. All electrons are taken to have one mean free path λ, which isn't calculated. Correlations that make electrons heavier are left out.", "These are the figures of the magnetic order that is given, and can change much with that order.", "The remaining notes are on the crystal's structure and ground state.", "r²SCAN puts the magnetic metals Cr, Fe and Co too low in energy beside many of their compounds, so one that has been made can seem unstable, most of all where that element is among its competing phases.", "r²SCAN can give a metal moments that are too large, or that the real one lacks, and can choose the wrong order."], "structure": {"cell": {"a": 7.125}, "sites": [["Y", "4a", 0, 0, 0], ["Ti", "4c", 0.25, 0.25, 0.25], ["Fe", "16e", 0.6248, 0.6248, 0.6248]], "relaxed_in": "r²SCAN", "starting_structure": "a calculated one from the Alexandria database"}, "values": {"plasma_frequency_eV": 3.11, "rms_fermi_velocity_1e5_m_per_s": 3.83, "resistivity_times_mean_free_path_1e-16_ohm_m2": 23.4, "spin_polarisation_of_current_percent": 49}, "ground_state": {"method": "r²SCAN", "program": "dft", "energy_above_hull_meV_per_atom": 37, "magnetic_order": "ferrimagnetic"}, "notes_on_the_results": {"notes": ["The mean plasma frequency is 2.68 eV for the majority spin and 1.57 eV for the minority spin, which add in squares. In these sums the two spins have 0.12 and 0.26 states per eV and atom, with root-mean-square velocities of 5.84 and 2.34 × 10⁵ m/s. With one relaxation time, the current's spin polarisation is 49%, in favour of the majority spin."]}, "run_times": {"this_property": ["r²SCAN single point with band energies, 2 runs (6 atoms, 1,024 k-points, spin-polarised): 20 s (bands at 35 k-points) and 24 s (bands at 84 k-points) on 4 vCPUs (AMD EPYC).", "r²SCAN single point with band energies (6 atoms, 1,024 k-points, bands at 320 k-points, spin-polarised): 17 s on 16 vCPUs (AMD EPYC).", "BoltzTraP2, band interpolation and Boltzmann transport, 2 runs (6 atoms, 9 bands): 9 s (35 irreducible k-points) and 9 s (84 irreducible k-points) on 4 vCPUs (AMD EPYC).", "Together these used 8.7 vCPU-minutes."]}}